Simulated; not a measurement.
{"series": "Knocking atoms off bare Cu(111), then modified (added O: 18 in the cell, or 27.3 per nm²), along the normal", "what_changes": "the kicked atoms", "about": "These values are gathered from the members' own records, and the series may have further members that aren't given here. A pair of members is compared in the methods that have both. The methods disagree on it if two put it in opposite orders, each by more than any stated margin, and it's otherwise too close to tell if one is within that margin. Signs are counted likewise. A percentage is null where the mean size is within the margin. Agreement between methods doesn't show that they're right.", "quantities": [{"quantity": "the least kick that takes it off, in eV", "methods_and_checks": ["Molecular dynamics in r²SCAN in VASP, on few k-points, with each threshold found to within 3%. Where surfaces are compared, each has one site, chosen for its few bonds to the host, and beside a foreign atom if any is. It needn't be the easiest site. A group's atoms all get the same velocity, and the threshold for a recoil of just one of them could be quite different. A sample was searched again in other functionals. Three thresholds in r²SCAN were checked against electron-beam damage. A threshold's largest part is the energy to free an atom, which was checked by 24 elements' cohesive energies, without zero-point or spin–orbit terms. In r²SCAN those are a mean of 0.36 eV (6%) off, and the differences between elements 0.51 eV (25%), of which 94% have the right sign. The three thresholds meet the marks that were set beforehand, but those differences miss theirs, of 20%, so a comparison between elemental solids is rough."], "members": [{"member": "Cu from atom 65, with 8 bonds to Cu and O", "r²SCAN": 7.56}, {"member": "O from atom 69, with 3 bonds to Cu", "note": "Its own record lists doubts.", "r²SCAN": 7.48}]}, {"quantity": "the frozen removal energy, in eV", "methods_and_checks": ["In VASP, on few k-points. The energy to take the kicked atoms far away with every atom frozen, theirs and the slab's, as single points on the r²SCAN structure. The slab and the free atoms are each neutral, and each the lowest that a few starting spins led to. The other methods start from r²SCAN's electronic states, and only rVV10 has long-range dispersion. Nothing relaxes, so it's more than a desorption energy. It can't be measured."], "members": [{"member": "Cu from atom 65, with 8 bonds to Cu and O", "r²SCAN": 5.68, "r²SCAN+rVV10": 5.9, "PBEsol": 5.81, "RPBE": 4.33}, {"member": "O from atom 69, with 3 bonds to Cu", "note": "Its own record lists doubts.", "r²SCAN": 7.05, "r²SCAN+rVV10": 7.12, "PBEsol": 7.25, "RPBE": 6.04}], "agreement": {"margin": 0.1, "all methods": {"on_each_member's_sign": {"agree": 2, "disagree": 0}, "on_each_pair's_order": {"agree": 1, "disagree": 0}}, "r²SCAN+rVV10 against r²SCAN": {"on_each_member's_sign": {"agree": 2, "disagree": 0}, "on_each_pair's_order": {"agree": 1, "disagree": 0}, "mean_difference": 0.145, "mean_absolute_difference_as_percent_of_the_mean_size": 2.3, "mean_absolute_difference_in_changes_between_members_as_percent_of_their_mean_size": 10.9}, "PBEsol against r²SCAN": {"on_each_member's_sign": {"agree": 2, "disagree": 0}, "on_each_pair's_order": {"agree": 1, "disagree": 0}, "mean_difference": 0.165, "mean_absolute_difference_as_percent_of_the_mean_size": 2.6, "mean_absolute_difference_in_changes_between_members_as_percent_of_their_mean_size": 5.1}, "RPBE against r²SCAN": {"on_each_member's_sign": {"agree": 2, "disagree": 0}, "on_each_pair's_order": {"agree": 1, "disagree": 0}, "mean_difference": -1.18, "mean_absolute_difference_as_percent_of_the_mean_size": 18.5, "mean_absolute_difference_in_changes_between_members_as_percent_of_their_mean_size": 24.8}}}]}